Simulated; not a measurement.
{"formula": "RbYP4O12", "space_group": "P2_1/c", "property": "relaxed structure and formation energy", "method": {"name": "r²SCAN", "program": "dft", "known_error": "On oxides and halides in our tests, it missed measured formation enthalpies by 0.07 eV per atom and volumes by 1% on average. Its competing phases and elements may have used any of our builds. Put on one zero, their energies agreed within 0.13 meV per atom in nine of ten, but about one magnetic run in fifty ended in another state."}, "notes": ["A learned potential took the relaxation's first steps, and DFT finished it. No distortion of lower symmetry was looked for, except any that an order of spins or orbitals brings, so the crystal may be unstable against one.", "The hull is built from a list of measured and predicted phases of these elements, in the same method. Most of those were relaxed by a learned potential and then loosely by DFT, which in a few left the potential's cell as it was.", "In our tests the cohesive energies of 22 transition metals missed by 0.4 eV per atom on average, and a compound carries its elements' errors in proportion.", "A label such as P1 counts that element's sites, in the structure's order.", "The formation energy is relative to bcc Rb, hcp Y (ferromagnetic in r²SCAN, unlike the real metal; the moments lower that metal by about 40 meV per Y atom), black P (measured enthalpies usually start from red P or else from white P, which lies higher) and O₂ molecules.", "Our list of phases has no other structure of this formula, so none was compared.", "The gap in r²SCAN is typically 20 to 30% too narrow, by our tests."], "values": {"formation_energy_eV_per_atom": -2.671, "energy_above_hull_meV_per_atom": 0, "cohesive_energy_eV_per_atom": 5.59, "band_gap_eV": 6.44, "gap_is_direct": false, "least_direct_gap_eV": 6.45, "density_g_per_cm3": 3.38, "volume_Å3_per_atom": 13.38, "magnetic_order": "none", "dimensions_of_bonding": 3, "is_polar": false, "nearest_neighbours_Å": {"P–O": 1.48, "Y–O": 2.28, "Rb–O": 2.9}, "neighbours": {"Rb": "13 O at 2.90 to 3.75 Å [1 more O at 3.96 Å]", "Y": "8 O at 2.28 to 2.43 Å [YO₈ square antiprism]", "P1, P2, P3 and P4": "4 O at 1.48 to 1.61 Å", "O1": "2 P at 1.61 Å (124° apart)", "O2": "1 P at 1.49 Å, 1 Y at 2.43 Å and 2 Rb at 3.03 and 3.73 Å", "O3, O9, O10, O11 and O12": "1 P at 1.48 to 1.49 Å, 1 Y at 2.32 to 2.38 Å and 1 Rb at 2.90 to 3.20 Å", "O4, O6 and O7": "2 P at 1.59 to 1.61 Å (129 to 134° apart) and 1 Rb at 3.19 to 3.48 Å", "O5": "1 P at 1.49 Å, 1 Y at 2.38 Å and 1 Rb at 3.38 Å", "O8": "1 P at 1.49 Å and 1 Y at 2.28 Å"}, "shortest_distances_of_other_pairs_Å": {"Rb–P": 3.5}, "lowest_mixture_of_other_formulas": [{"formula": "YP3O9", "space_group": "P2_1/m", "share_of_atoms": 0.722, "formation_energy_eV_per_atom": -2.734, "structure_is_from": "the Materials Project"}, {"formula": "RbPO3", "space_group": "P2_1/c", "share_of_atoms": 0.278, "formation_energy_eV_per_atom": -2.446, "structure_is_from": "the Materials Project"}], "energy_above_that_mixture_meV_per_atom": -17}, "structure": {"cell": {"a": 10.301, "b": 8.882, "c": 12.766, "beta": 124.44}, "sites": [["Rb", "4e", 0.2361, 0.0647, 0.0431], ["Y", "4e", 0.3159, 0.7276, 0.8171], ["P", "4e", 0.0248, 0.0247, 0.2784], ["P", "4e", 0.1984, 0.6096, 0.0235], ["P", "4e", 0.3248, 0.1715, 0.3655], ["P", "4e", 0.3884, 0.093, 0.7416], ["O", "4e", 0.0376, 0.5483, 0.8995], ["O", "4e", 0.0713, 0.586, 0.7172], ["O", "4e", 0.134, 0.5934, 0.3029], ["O", "4e", 0.1547, 0.1564, 0.3425], ["O", "4e", 0.1626, 0.7118, 0.0966], ["O", "4e", 0.2669, 0.0483, 0.5963], ["O", "4e", 0.2782, 0.2089, 0.7546], ["O", "4e", 0.2987, 0.6669, 0.9828], ["O", "4e", 0.3695, 0.0289, 0.3326], ["O", "4e", 0.4247, 0.5402, 0.3245], ["O", "4e", 0.4289, 0.2429, 0.4921], ["O", "4e", 0.4784, 0.6787, 0.7438]], "relaxed_in": "r²SCAN", "before_relaxation": {"source": "a calculated one from the Materials Project", "space_group": "P2_1/c", "cell": {"a": 10.465, "b": 8.98, "c": 12.908, "beta": 124.4}, "sites": [["Rb", "4e", 0.2348, 0.0663, 0.0418], ["Y", "4e", 0.3155, 0.727, 0.817], ["P", "4e", 0.0265, 0.0257, 0.2788], ["P", "4e", 0.1992, 0.6099, 0.0233], ["P", "4e", 0.3245, 0.1715, 0.3648], ["P", "4e", 0.3887, 0.0916, 0.7415], ["O", "4e", 0.0399, 0.5471, 0.9002], ["O", "4e", 0.0718, 0.5851, 0.7173], ["O", "4e", 0.1313, 0.5937, 0.3012], ["O", "4e", 0.1552, 0.1581, 0.3416], ["O", "4e", 0.1644, 0.7124, 0.0963], ["O", "4e", 0.2669, 0.0473, 0.5966], ["O", "4e", 0.2802, 0.2088, 0.7546], ["O", "4e", 0.2979, 0.6672, 0.9819], ["O", "4e", 0.3666, 0.0286, 0.3312], ["O", "4e", 0.4239, 0.541, 0.3244], ["O", "4e", 0.429, 0.2416, 0.4912], ["O", "4e", 0.4792, 0.6751, 0.7453]]}}, "notes_on_the_results": {"notes": ["Through its 8 O, Y shares corners with 8 P. Through its 4 O, each P shares corners with 2 Y and 2 P (P–O–P 124 to 134°). That count leaves out Rb.", "The relaxed crystal is itself among the listed phases, one from the Materials Project, and the Materials Project or the COD lists a sample in its space group.", "No moments survive from a start with parallel spins.", "The band gap is indirect, from a point near k = (0.2, 0.22, −0.57) to Γ. The least direct gap lies at Γ. Here k is in the reciprocal axes of the conventional cell."]}, "run_times": {"relaxation_and_ground_state": ["The learned potential PET-MAD, first guess at the structure, which DFT may not use (72 atoms): 17 s on 4 vCPUs (Intel Xeon).", "r²SCAN single point, 2 runs (72 atoms): 21 s (18 k-points, spin-polarised) and 36 s (48 k-points) on 16 vCPUs (AMD EPYC).", "r²SCAN relaxation (72 atoms, 18 k-points, 7 steps): 5 s on one H100 GPU.", "r²SCAN single point with band energies (72 atoms, 18 k-points, bands at 50 k-points): 4 s on one H100 GPU.", "r²SCAN single point with band energies (72 atoms, 18 k-points, bands at 20 k-points): 96 s on 4 vCPUs (Intel Xeon 6975P-C).", "Together these used 23 vCPU-minutes and 9 s of an H100."]}}